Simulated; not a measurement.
{"formula": "Ga4SnSb2Se", "space_group": "I-42m", "property": "point defect", "of": {"defect": "N on Sn's site"}, "method": {"name": "HSE06 supercell at one k-point, with the atoms held where r²SCAN+rVV10 left them after a search in PBEsol, and corrected for its size", "program": "VASP 6.6.1, with our DFT code for the band gap and the permittivities, our DFT code for the step to the valence-band top, and pydefect 0.10.1 for the correction", "known_error": "Twenty donors' levels were 0.13 eV from measured ones on average, but the eight deeper than 0.1 eV were 0.3 off and the worst 1.2. Any check of this hybrid's levels against measurement, here or in the notes, used r²SCAN's step from the supercell's highest filled level to the valence-band top. None was repeated with the hybrid's own step, which is used here. That step is calculated in our DFT code, and is taken to be the same in VASP."}, "notes": ["Charges from +1 to −1 were calculated, in a supercell of 48 atoms whose images lie 11.3 Å apart. There, at one mean-value k-point, away from Γ, VASP relaxed eleven defect structures with PBEsol, and then, with r²SCAN+rVV10, the best at each charge that the defect held. A relaxation stops, often at its first step in the second functional, once it is predicted to gain under 4 meV more in the first or 8 meV in the second, and that gain is counted. One that runs out of steps may have up to 50 meV left. The size correction (after Kumagai and Oba) uses a static permittivity of 16.0 to 17.5 by axis, from our DFT code's perturbation theory with r²SCAN. That functional gives this crystal a direct gap of only 0.35 eV, so the permittivity is a rough one, from a coarse k-mesh that avoids the points of high symmetry.", "Only the nearest neighbours are listed, so longer bonds may be left out.", "The remaining notes are on the crystal's structure and ground state.", "The ground state's two gaps alone don't show whether spin–orbit coupling has inverted the bands.", "With spin–orbit coupling a gap in r²SCAN+rVV10 is usually too narrow, unless the bands are inverted, so it needn't be nearer the real one than the gap without."], "caution": "Some of these results are doubtful; see the notes after them.", "values": {"host_band_gap_eV": 0.67, "stable_charges": [1, 0], "transition_levels": [{"charges": "+1/0", "above_valence_band_eV": null, "below_conduction_band_eV": null}]}, "structure": {"cell": {"a": 6.032, "c": 12.081}, "sites": [["Ga", "8i", 0.2473, 0.2473, 0.3778], ["Sn", "2a", 0, 0, 0], ["Sb", "4d", 0, 0.5, 0.25], ["Se", "2b", 0, 0, 0.5]], "relaxed_in": "r²SCAN+rVV10", "starting_structure": "a calculated one from the Alexandria database"}, "ground_state": {"method": "r²SCAN+rVV10", "program": "our DFT code", "energy_above_hull_meV_per_atom": 47, "magnetic_order": "none"}, "notes_on_the_results": {"notes": ["VASP then ran HSE06 on three of the defect's structures and on the perfect cell, with the atoms held. Those are the states that were stable in r²SCAN or might become so, and the hybrid hasn't tested any other charge. The valence-band top is the perfect cell's highest level, moved by HSE06's own step from its k-point to the true top, and the gap of 0.7 eV is HSE06's by our DFT code. These values leave out spin–orbit coupling, which narrows the ground state's gap by 0.12 eV. The step from the perfect cell's highest filled level to the valence-band top is 0.39 eV, by two HSE06 runs in our DFT code on r²SCAN+rVV10's structures: the perfect supercell at its one k-point, and the crystal's own cell on a k-mesh. Having only one k-point shifts that level, usually downwards through the exact exchange, and counting the step from it cancels that error.", "A carrier is widely spread in the hybrid. In so small a cell its exchange with itself and the size correction then make its level too deep, so that isn't settled.", "As the Fermi level rises through the gap, the defect's charge goes from +1 to 0. (+1/0) isn't settled, and came out 0.57 eV above the valence-band top and 0.10 eV below the conduction-band bottom. No negative state was found to be stable in the gap (though the crossing (0/−1) lies only 0.02 eV inside the conduction band).", "Counting from the valence-band top, the study from r²SCAN+rVV10's energies, in the same gap, has (+1/−1) at 0.50 eV. Not all of that study's levels are settled.", "At a charge of +1, it has 4 Ga at 2.10 Å, where Sn had 4 Ga at 2.61 Å. At a charge of 0, with one unpaired electron and 36% of the atoms' spin on two Ga, one Sn and one N, it has 4 Ga at 2.09 Å, where Sn had 4 Ga at 2.61 Å.", "At a charge of 0 a carrier has a wide orbital, which in so small a cell gains up to 0.10 eV too much by exchange with itself, so it may be bound that much less.", "The remaining notes are on the crystal's structure and ground state.", "In r²SCAN+rVV10, a gap as narrow as this crystal's is often half the real one, or less."]}, "run_times": {"this_property": ["Our DFT code, r²SCAN single point, 2 runs (8 atoms): 7 s (75 k-points) and 12 s (200 k-points) on 4 vCPUs (AMD EPYC).", "Our DFT code, r²SCAN single point with band energies, 4 runs (8 atoms, 5×5×5 k-mesh): from 6 s (bands at 4 k-points) to 19 s (bands at 70 k-points) on 4 vCPUs, summing to 44 s.", "Our DFT code, HSE06 single point with band energies (8 atoms, 75 k-points, bands at 2 k-points): 41 s on 16 vCPUs (AMD EPYC).", "Our DFT code, r²SCAN DFPT permittivity and Born charges with their ground state (8 atoms, 75 k-points): 9.6 min on 4 vCPUs (AMD EPYC 9R45).", "Our DFT code, r²SCAN DFPT Γ-point phonons with their ground state (8 atoms, 75 k-points): 12 min on 16 vCPUs (AMD EPYC).", "pydefect, finite-size charge corrections, 12 runs: 2 to 4 s each on 4 vCPUs, summing to 31 s.", "Our DFT code, HSE06 single point of the perfect supercell for the step to the valence-band top (48 atoms, 1 k-point): 33 s on 16 vCPUs (Intel Xeon).", "Our DFT code, HSE06 single point with band edges for the step to the valence-band top (8 atoms, 100 k-points): 21 s on 16 vCPUs (Intel Xeon).", "Its runs, timed or not, include those on the perfect crystal, and the semilocal search for the defect's structures."]}}